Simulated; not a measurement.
{"formula": "Sc3SiSe2", "space_group": "C2/c", "property": "relaxed structure and formation energy", "method": {"name": "r²SCAN", "program": "dft", "known_error": "On compounds other than oxides and halides in our tests, it missed measured formation enthalpies by 0.06 eV per atom and volumes by 1.6% on average. Its competing phases and elements may have used any of our builds. Put on one zero, their energies agreed within 0.13 meV per atom in nine of ten, but about one magnetic run in fifty ended in another state."}, "notes": ["A learned potential took the relaxation's first steps, and DFT finished it. No distortion of lower symmetry was looked for, except any that an order of spins or orbitals brings, so the crystal may be unstable against one.", "The hull is built from a list of measured and predicted phases of these elements, in the same method. Most of those were relaxed by a learned potential and then loosely by DFT, which in a few left the potential's cell as it was.", "In our tests the cohesive energies of 22 transition metals missed by 0.4 eV per atom on average, and a compound carries its elements' errors in proportion.", "The states at the Fermi level are averaged over about 0.1 eV.", "A label such as Sc1 counts that element's sites, in the structure's order.", "The formation energy is relative to hcp Sc (ferromagnetic in r²SCAN, unlike the real metal; the moments lower that metal by about 40 meV per Sc atom), diamond Si and trigonal Se.", "Our list of phases has no other structure of this formula, so none was compared."], "values": {"formation_energy_eV_per_atom": -1.545, "energy_above_hull_meV_per_atom": 0, "cohesive_energy_eV_per_atom": 5.18, "band_gap_eV": 0.0, "states_at_fermi_level_per_eV_per_atom": 0.31, "unenhanced_sommerfeld_coefficient_mJ_per_K2_per_mol_of_atoms": 0.74, "density_g_per_cm3": 4.33, "volume_Å3_per_atom": 20.5, "magnetic_order": "none", "dimensions_of_bonding": 3, "is_polar": false, "nearest_neighbours_Å": {"Sc–Si": 2.66, "Sc–Se": 2.73}, "neighbours": {"Sc1": "2 Si at 2.70 Å and 4 Se (2 at 2.74 and 2 at 2.75 Å)", "Sc2": "2 Si at 2.66 and 2.67 Å and 4 Se at 2.73 to 2.84 Å", "Si": "6 Sc (2 at 2.66, 2 at 2.67 and 2 at 2.70 Å) [octahedron, angles 86 to 92°]", "Se1": "6 Sc (2 at 2.75, 2 at 2.76 and 2 at 2.80 Å) [SeSc₆ octahedron, angles 85 to 93°]", "Se2": "6 Sc (2 at 2.73, 2 at 2.74 and 2 at 2.84 Å) [SeSc₆ octahedron, angles 86 to 94°]"}, "shortest_distances_of_other_pairs_Å": {"Sc–Sc": 3.62, "Si–Si": 3.9}, "lowest_mixture_of_other_formulas": [{"formula": "Sc4SiSe3", "space_group": "P2/c", "share_of_atoms": 0.889, "formation_energy_eV_per_atom": -1.625, "structure_is_by_analogy": true}, {"formula": "ScSi", "space_group": "Cmcm", "share_of_atoms": 0.111, "formation_energy_eV_per_atom": -0.87, "structure_is_from": "the Materials Project"}], "energy_above_that_mixture_meV_per_atom": -4}, "structure": {"cell": {"a": 6.743, "b": 11.587, "c": 6.688, "beta": 109.72}, "sites": [["Sc", "4c", 0.25, 0.25, 0], ["Sc", "8f", 0.2329, 0.0778, 0.4995], ["Si", "4e", 0, 0.9133, 0.25], ["Se", "4e", 0, 0.2538, 0.25], ["Se", "4e", 0, 0.5826, 0.25]], "relaxed_in": "r²SCAN", "before_relaxation": {"source": "a calculated one from the Alexandria database", "space_group": "C2/c", "cell": {"a": 6.746, "b": 11.614, "c": 6.687, "beta": 109.7}, "sites": [["Sc", "4c", 0.25, 0.25, 0], ["Sc", "8f", 0.2332, 0.0777, 0.4988], ["Si", "4e", 0, 0.9132, 0.25], ["Se", "4e", 0, 0.2539, 0.25], ["Se", "4e", 0, 0.5825, 0.25]]}}, "notes_on_the_results": {"notes": ["Through its 4 Se, Sc1 shares edges with 4 Sc, and corners with 12 Sc (Sc–Se–Sc 88 to 178°). Through its 4 Se, Sc2 shares edges with 5 Sc, and corners with 10 Sc (Sc–Se–Sc 85 to 178°). That count leaves out Si.", "The relaxed crystal is itself among the listed phases, one from Alexandria.", "No lower state came from starting with parallel spins."]}, "run_times": {"relaxation_and_ground_state": ["The learned potential PET-MAD, first guess at the structure, which DFT may not use (12 atoms): 14 s on 4 vCPUs (Intel Xeon).", "r²SCAN single point, 2 runs (12 atoms): 13 s (135 k-points, light settings) and 17 s (36 k-points, spin-polarised) on 4 vCPUs (AMD EPYC).", "r²SCAN single point, 3 runs (12 atoms): from 8 s (135 k-points, spin-polarised, light settings) to 12 s (448 k-points) on 16 vCPUs (AMD EPYC), summing to 30 s.", "r²SCAN relaxation (12 atoms, 180 k-points, 5 steps): 20 s on 16 vCPUs (AMD EPYC).", "r²SCAN single point with band energies (12 atoms, 192 k-points, bands at 282 k-points): 24 s on 16 vCPUs (AMD EPYC).", "Together these used 23 vCPU-minutes."]}}